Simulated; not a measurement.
{"formula": "Bi2Se3", "space_group": "R-3m", "property": "a dopant's or impurity's charge states, levels and formation energy", "of": {"defect": "Ca on Bi's site"}, "series": ["Guests on Bi's site in Bi2Se3 (R-3m)", "Ca on Bi's site in different crystals"], "results": {"r²SCAN+rVV10": {"method": {"name": "r²SCAN+rVV10 supercell at one k-point, searched from several starting structures in PBEsol, corrected for its size, and set against HSE06's band edges, with the energies of the states that are stable or nearly so from a larger supercell of 95 atoms at four k-points", "program": "VASP 6.6.1 for the supercells and the alignment of the band edges, and our DFT code for the host's permittivities, gap in HSE06 and competing phases, with our own scripts for the search, the relaxations and the size correction", "known_error": "As it's run here, 23 levels of single acceptors were 0.20 eV from measured ones on average, or 48% of their mean depth, and mostly too deep. It gave no value for 1 more, which may be the harder ones. For impurities of all sorts it missed our pass mark in Ge, since it lacked over a fifth of the levels and it often mistook the change from one guest to another: 29 levels were 24% of the gap off on average, and mostly too high. The tests of the method as it's run here weren't blind: the calculation, and our rules for which values count, were refined after results on those cases had been seen, though nothing was fitted to them. With earlier builds and no larger supercell, a blind test missed our pass mark on 15 acceptors, whose depths were 0.20 eV from measured ones on average (75% of the mean depth), and mostly too large. Formation energies were checked only for 8 interstitial 3d metals in Si, and were 0.43 eV (16%) from measured ones on average, and mostly too low.", "formation_energies": "They are VASP's, all lowered by 0.03 eV, which is our DFT code's difference from it on single points at a charge of −1, each with its own elements. That is because VASP's PAW files here are lighter."}, "values": {"host_band_gap_in_HSE06_eV": 0.81, "stable_charges": [0, -1], "transition_levels": [{"charges": "0/-1", "rests_on": "a hydrogen-like model with r²SCAN's band mass", "above_valence_band_eV": 0.0, "below_conduction_band_eV": 0.81, "kind": "shallow acceptor"}], "formation_energy_with_fermi_level_at_valence_band_top_eV": {"0": 0.73, "-1": 0.74}, "formation_energy_with_fermi_level_in_mid_gap_eV": 0.33, "growth_for_these_energies": {"favours_the_defect": "most", "chemical_potentials_from_elements_at_0_K_eV": {"Ca": -4.65, "Bi": -1.09}, "in_equilibrium_with": ["elemental Se", "solid CaSe from the Materials Project"]}}, "bader_charges": {"method": "Bader's partition of r²SCAN+rVV10's density in our DFT code, on VASP's structures and spins, in units of e. They are usually much smaller than formal charges.", "by_the_cell's_charge": {"−1": {"guest": 1.47, "atom_that_it_replaces": 1.11, "nearest_neighbours": [{"element": "Se", "count": 6, "mean_charge": -0.91, "in_the_perfect_crystal": -0.78}]}}}, "second_code": {"method": "Our DFT code repeated the stable states in r²SCAN+rVV10 as single points on VASP's structures and spins, with its own PAW files and its own energies of the elements. It then searched each for a lower electronic state, with the spin free and the atoms held. The structures, the band edges, any change in a larger supercell and any hydrogen-like estimate are taken from the first calculation, so those aren't checked.", "formation_energy_from_the_elements_in_mid_gap": {"VASP_eV": -3.19, "dft_eV": -3.22, "difference_as_percent": -0.9}, "search_by_charge": {"−1": "It found no state more than 0.05 eV lower."}}}, "HSE06": {"method": {"name": "HSE06 supercell at one k-point, with the atoms relaxed from where r²SCAN+rVV10 left them after a search in PBEsol, and corrected for its size, with r²SCAN+rVV10's changes of energy in a larger supercell of 95 atoms at four k-points", "program": "Our DFT code, after the semilocal runs in VASP 6.6.1, with our own scripts for the search, the relaxations and the size correction", "known_error": "As it's run here, 22 levels of single acceptors were 0.12 eV from measured ones on average, or 29% of their mean depth. It gave no value for 2 more, which may be the harder ones. For impurities of all sorts it missed our pass mark in Ge, since it lacked over a fifth of the levels and it often mistook the change from one guest to another: 30 levels were 24% of the gap off on average, and mostly too high. The tests of the method as it's run here weren't blind: the calculation, and our rules for which values count, were refined after results on those cases had been seen, though nothing was fitted to them."}, "values": {"host_band_gap_eV": 0.84, "stable_charges": [0, -1], "transition_levels": [{"charges": "0/-1", "rests_on": "a hydrogen-like model with r²SCAN's band mass", "above_valence_band_eV": 0.0, "below_conduction_band_eV": 0.84, "kind": "shallow acceptor"}]}}, "DD-RSH-CAM": {"method": {"name": "DD-RSH-CAM supercell at one k-point, with the atoms relaxed from where r²SCAN+rVV10 left them after a search in PBEsol, and corrected for its size, with r²SCAN+rVV10's changes of energy in a larger supercell of 95 atoms at four k-points", "program": "Our DFT code, after the semilocal runs in VASP 6.6.1, with our own scripts for the search, the relaxations and the size correction", "known_error": "As it's run here, 20 levels of single acceptors were 0.53 eV from measured ones on average, or 122% of their mean depth, and mostly too deep. We count that as a miss. It gave no value for 4 more, which may be the harder ones. For impurities of all sorts it missed our pass mark in Ge, since it lacked over a fifth of the levels and it often mistook the change from one guest to another: 30 levels were 23% of the gap off on average, and mostly too high. The tests of the method as it's run here weren't blind: the calculation, and our rules for which values count, were refined after results on those cases had been seen, though nothing was fitted to them."}, "values": {"host_band_gap_eV": 0.75, "stable_charges": [0, -1], "transition_levels": [{"charges": "0/-1", "rests_on": "a hydrogen-like model with r²SCAN's band mass", "above_valence_band_eV": 0.0, "below_conduction_band_eV": 0.75, "kind": "shallow acceptor"}]}}}, "formation_energy_from_the_elements_in_mid_gap": {"about": "The guest comes from its element at 0 K, and any atom that it replaces returns to its own, so no compound limits their chemical potentials. The Fermi level is in the middle of HSE06's gap, and each method has its own lowest charge there. The elements have r²SCAN's structures and magnetic orders in each method, but for weak moments and moves worth under 0.05 eV, and any change that r²SCAN found in a larger supercell is added in each. Unless it's noted otherwise, the r²SCAN and rev-vdW-DF2 values are VASP's, shifted by our DFT code's difference from it on single points in r²SCAN. The HSE06 value comes from the same code and supercells as its levels, with no dispersion forces. The rev-vdW-DF2 value comes from single points in VASP on r²SCAN's structures and spins, at each charge within 0.5 eV of the lowest in r²SCAN. HSE06's and rev-vdW-DF2's formation energies haven't been checked against measurements.", "r²SCAN+rVV10": {"program": "VASP, shifted towards our DFT code", "charge": -1, "energy_eV": -3.22}, "HSE06": {"program": "our DFT code", "charge": -1, "energy_eV": -3.12, "by_charge_with_fermi_level_at_valence_band_top_eV": {"−1": -2.71}}, "rev-vdW-DF2": {"program": "VASP, shifted towards our DFT code", "charge": -1, "energy_eV": -2.81}, "agreement": {"on_the_sign": "they agree", "spread_eV": 0.41, "spread_as_percent_of_the_mean_size": 13}}, "explaining_quantities": {"about": "These are for the first supercell, and the charges that came out stable, except those whose energy is only an estimate. Each functional relaxes from the last one's structure, and stops once it's predicted to gain under 8 meV more (16 in r²SCAN, after its first step), so distances may be a few hundredths of an Å off its own minimum, or still the last one's. One k-point can split bonds that should be equal, by as much as 6% for a soft centre in a narrow gap, and so a splitting of that size doesn't show a real distortion. A guest's move off its site may be false too. Orbitals are Kohn–Sham ones at the supercell's one k-point, which misses the band edges, and count from that functional's own valence-band top with no correction for the cell's charge, so they aren't transition levels. The nearest atoms needn't all be bonded.", "host_band_edges_on_r²SCAN+rVV10's_structure_with_the_mean_potentials_aligned": {"r²SCAN+rVV10": {"valence_band_top_eV": 0.0, "conduction_band_bottom_eV": 0.59}, "HSE06": {"valence_band_top_eV": -0.17, "conduction_band_bottom_eV": 0.64}}, "host_static_permittivity_in_r²SCAN_principal_values": [14.5, 81.7, 81.7], "r²SCAN+rVV10": {"moments_and_shares": "within VASP's atomic spheres", "nearest_atoms_of_the_replaced_atom_Å": {"Se": [2.84, 2.85, 2.86, 3.07, 3.07, 3.07]}, "by_charge": {"-1": {"no_atom_moved_in_this_functional": true, "nearest_atoms_Å": {"Se": [2.91, 2.92, 2.92, 2.99, 2.99, 3.0]}, "guest_off_its_site_Å": 0.08, "largest_move_of_a_host_atom_Å": 0.07, "the_cell's_moment_μB": 0, "highest_filled_orbital": {"eV": -0.31, "percent_on_the_guest": 0}, "lowest_empty_orbital": {"eV": 1.16, "percent_on_the_guest": 0}}}}, "HSE06": {"moments_and_shares": "Hirshfeld's and Voronoi's, in our DFT code", "nearest_atoms_of_the_replaced_atom_Å": {"Se": [2.84, 2.84, 2.85, 3.06, 3.06, 3.07]}, "by_charge": {"-1": {"nearest_atoms_Å": {"Se": [2.93, 2.93, 2.93, 2.98, 2.99, 2.99]}, "guest_off_its_site_Å": 0.09, "largest_move_of_a_host_atom_Å": 0.08, "the_cell's_moment_μB": 0, "highest_filled_orbital": {"eV": -0.3, "percent_on_the_guest": 1}, "lowest_empty_orbital": {"eV": 1.45, "percent_on_the_guest": 0}}}}, "DD-RSH-CAM": {"moments_and_shares": "Hirshfeld's and Voronoi's, in our DFT code", "nearest_atoms_of_the_replaced_atom_Å": {"Se": [2.84, 2.84, 2.85, 3.07, 3.07, 3.07]}, "by_charge": {"-1": {"no_atom_moved_in_this_functional": true, "nearest_atoms_Å": {"Se": [2.91, 2.91, 2.91, 2.98, 2.99, 2.99]}, "guest_off_its_site_Å": 0.08, "largest_move_of_a_host_atom_Å": 0.07, "the_cell's_moment_μB": 0, "highest_filled_orbital": {"eV": -0.34, "percent_on_the_guest": 1}, "lowest_empty_orbital": {"eV": 1.34, "percent_on_the_guest": 0}}}}}, "structure": {"host": {"relaxed_in": "r²SCAN+rVV10", "relaxed_by": "our DFT code", "cell": {"a": 4.145, "c": 29.28}, "sites": [["Bi", "6c", 0, 0, 0.3994], ["Se", "3a", 0, 0, 0], ["Se", "6c", 0, 0, 0.2143]], "starting_structure": "a measured one from the Crystallography Open Database"}, "defect_in_r²SCAN+rVV10": {"supercell_vectors_Å": [[-10.362, 3.589, 0.0], [-4.145, -4.786, -9.76], [-6.217, -5.982, 9.76]], "the_16_nearest_atoms_from_the_guest_by_charge_Å": {"-1": [["Se", -2.1, -1.21, 1.62], ["Se", 2.12, -1.21, 1.6], ["Se", 0.0, 2.45, 1.59], ["Se", 2.05, 1.18, -1.83], ["Se", -2.06, 1.18, -1.81], ["Se", -0.02, -2.37, -1.83], ["Bi", -4.11, -0.03, 0.12], ["Bi", 2.08, -3.55, 0.1], ["Bi", 2.03, 3.58, 0.09], ["Bi", -2.08, -3.55, 0.11], ["Bi", -2.04, 3.58, 0.09], ["Bi", 4.13, -0.03, 0.11], ["Bi", 2.06, -1.2, -3.74], ["Bi", 0.0, 2.39, -3.75], ["Bi", -2.08, -1.2, -3.76], ["Se", 0.0, -4.75, 1.64]]}}}, "notes": {"on all the methods": ["Charges from +1 to −1 were calculated, in a supercell of 50 atoms whose images lie 11.0 Å apart. There, at one mean-value k-point, away from Γ, VASP relaxed 21 defect structures with PBEsol, and then, with r²SCAN+rVV10, the best at each charge that the defect held. A relaxation stops, often at its first step in the second functional, once it is predicted to gain under 4 meV more in the first or 8 meV in the second (16 after its first step), and that gain is counted. One that runs out of steps may have up to 50 meV left. The size correction (after Kumagai and Oba) uses a static permittivity of 15 to 82 by axis. Of the structures in PBEsol, 4 began from random distortions, at a charge of −1. Where PBEsol left other forms near the best there, the lowest few were relaxed in r²SCAN+rVV10 too. That stage found no clearly lower state that is counted.", "Only the nearest neighbours are listed, so longer bonds may be left out.", "Every value leaves out spin–orbit coupling, which in r²SCAN+rVV10 narrows the host's gap by 0.55 eV (91%).", "The host was relaxed with its symmetry kept. On a coarser k-mesh that both codes took, VASP's gap with the supercell's PAW files differs from our DFT code's in HSE06 by +0.001 eV (+0.1%), and in DD-RSH-CAM by +0.022 eV (+3.0%).", "DD-RSH-CAM's share of exact exchange comes from the electronic permittivity in r²SCAN, and wasn't made self-consistent. Fitted to the screening in the random-phase approximation on r²SCAN's bands, its inverse range is 1.19 Å⁻¹.", "Spin–orbit coupling closes the host's gap in r²SCAN, or nearly does, and may invert its bands, so that gap's change may understate how far the edges move.", "The search can still miss a lower structure. In 91 settled defects of a random sample, twelve further random starting structures at each charge that they held lowered the least energy at some Fermi level by over 0.1 eV in 11, in r²SCAN's first supercell. The median of those falls was 0.4 eV (17% of the gap), and the largest 1.9 eV. Counting unstable charges too, 27 of 424 states fell by over 0.1 eV. This record's values include no such further random structures.", "To scale any error here, 0.1 eV is 12% of this crystal's gap in HSE06. The tests and other runs of ours that the methods' notes cite mostly used earlier builds of the programs."], "on r²SCAN+rVV10": ["Aligned by the mean electrostatic potential, HSE06's valence-band top lies 0.17 eV below r²SCAN+rVV10's, and its conduction-band bottom 0.05 eV above r²SCAN+rVV10's, whose gap is 0.59 eV with the supercell's settings. Unless it is said below, a deep level stays put while those edges move, so its depth changes by that edge's shift.", "With r²SCAN+rVV10, VASP also relaxed the states that are stable or nearly so in a larger supercell, of 95 atoms whose images lie 14.3 Å apart, and corrected them likewise. That changed their energies by +0.08 eV at −1. In that cell they and the perfect crystal were last relaxed with four k-points in place of one, which by itself changed their energies by up to 0.11 eV. The results include those changes, while the structures are the first cell's. Any other charge takes the change of the nearest one that was repeated. Counting from the valence-band top, the first cell alone gave (0/−1) shallow, under 0.01 eV from the valence-band top by a hydrogen-like model.", "The level (0/−1) is shallow: no deeper state of its hole was found by a search that began in PBEsol, and a hydrogen-like model with a calculated band mass of 0.32 free-electron masses binds it by under 0.01 eV. No positive state was found to be stable in the gap (though the crossing (+1/−1) lies only 0.37 eV inside the valence band).", "At a charge of −1, it has 6 Se at 2.91 to 3.00 Å, where Bi had 6 Se at 2.85 to 3.08 Å.", "At a charge of +1 it or the atoms near it can rearrange, but the best such structure that was found misses being stable by 0.75 eV where it comes nearest: it has 6 Se at 2.82 to 3.01 Å, where Bi had 6 Se at 2.85 to 3.08 Å, and lies 0.4 Å off the site, and 2 Se atoms have moved 0.9 Å off their sites, and two Se have formed a bond of 2.41 Å.", "With the Fermi level less than 0.07 eV below the conduction-band bottom its energy is below zero, so it would form until it had pushed the Fermi level back.", "The chemical potentials rest on energies at 0 K in r²SCAN+rVV10, by our DFT code, of the elements, the host and any competing phases, each relaxed within its symmetry and searched for lower magnetic states in small cells. Those phases were picked from lists of known and predicted crystals by earlier calculations and learned potentials' estimates, so one may have been missed. Unmeasured cells that seem to be only the host with a little of the guest weren't counted."], "on HSE06": ["Our DFT code then relaxed the perfect cell and three of the defect's structures in HSE06, on the same lattice but without dispersion forces. The perfect cell's atoms moved by up to 0.03 Å, which gained 0.04 eV, and the defect's structures were given the same moves beforehand. The valence-band top and the gap of 0.84 eV are HSE06's by our DFT code for the crystal's own cell, whose atoms were relaxed likewise, but on a k-mesh and with its symmetry kept. That widened the gap by 0.03 eV.", "At each structure's end our DFT code searched for a lower electronic state, with the net spin free. The atoms were held in that search, so it can miss a state that is lower only once they have moved. For the states that count it found none more than 0.03 eV lower.", "With r²SCAN+rVV10, VASP also relaxed the states that are stable or nearly so in a larger supercell, of 95 atoms whose images lie 14.3 Å apart, and corrected them likewise. That changed their energies by +0.08 eV at −1. In that cell they and the perfect crystal were last relaxed with four k-points in place of one, which by itself changed their energies by up to 0.11 eV. HSE06 wasn't run in that cell, and its energies at those charges are given the same changes. Any other charge takes the change of the nearest one that was repeated.", "As the Fermi level rises through the gap, the defect's charge goes from 0 to −1. (0/−1) is shallow: no deeper state of its hole was found, and a hydrogen-like model with a calculated band mass of 0.32 free-electron masses binds it by under 0.01 eV. No positive state was found to be stable in the gap (though the crossing (+1/−1) lies only 0.20 eV inside the valence band).", "Counting from the valence-band top, the study from r²SCAN+rVV10's energies, in HSE06's gap of 0.81 eV on r²SCAN's structure, has (0/−1) shallow, under 0.01 eV from the valence-band top by a hydrogen-like model.", "At a charge of −1, it has 6 Se at 2.93 to 2.99 Å, where Bi had 6 Se at 2.84 to 3.07 Å.", "At a charge of +1 it can rearrange, but the best such structure that was found misses being stable by 0.39 eV where it comes nearest: it has 6 Se at 2.83 to 3.01 Å, where Bi had 6 Se at 2.84 to 3.07 Å, and lies 0.4 Å off the site, and 2 Se atoms have moved 0.9 to 1.0 Å off their sites, and two Se have formed a bond of 2.38 Å.", "In HSE06 some of the charge is in a band at a charge of 0, so that state is left out.", "The defect's own relaxation in HSE06 gained 0.03 eV at +1 and 0.01 eV at −1.", "These further numbers aren't settled. A state at a charge of 0 isn't counted, since some of the charge is in a band. If it is counted, then by HSE06's own states, at +1, 0 and −1, (0/−1) lies 0.18 eV inside the valence band. The energy of so spread a hole depends on the cell. At its one k-point, the perfect crystal's highest filled level lies 0.32 eV below the valence-band top, and the hole gains up to 0.09 eV by exchange with itself.", "A shallow level's depth isn't the hybrid's own, since the model takes the mass and permittivity that the study in r²SCAN used."], "on DD-RSH-CAM": ["Our DFT code then relaxed the perfect cell and three of the defect's structures in DD-RSH-CAM, on the same lattice but without dispersion forces. The perfect cell's atoms moved by up to 0.01 Å, which gained 0.01 eV, and the defect's structures were given the same moves beforehand. The valence-band top and the gap of 0.75 eV are DD-RSH-CAM's by our DFT code for the crystal's own cell, whose atoms were relaxed likewise, but on a k-mesh and with its symmetry kept. That widened the gap by 0.02 eV. DD-RSH-CAM's share of exact exchange falls from 100% at short range to 6% at long range, which is the inverse of the crystal's electronic permittivity, and is half way between at 0.4 Å.", "At each structure's end our DFT code searched for a lower electronic state, with the net spin free. The atoms were held in that search, so it can miss a state that is lower only once they have moved. For the states that count it found none more than 0.03 eV lower.", "With r²SCAN+rVV10, VASP also relaxed the states that are stable or nearly so in a larger supercell, of 95 atoms whose images lie 14.3 Å apart, and corrected them likewise. That changed their energies by +0.08 eV at −1. In that cell they and the perfect crystal were last relaxed with four k-points in place of one, which by itself changed their energies by up to 0.11 eV. DD-RSH-CAM wasn't run in that cell, and its energies at those charges are given the same changes. Any other charge takes the change of the nearest one that was repeated.", "As the Fermi level rises through the gap, the defect's charge goes from 0 to −1. (0/−1) is shallow: no deeper state of its hole was found, and a hydrogen-like model with a calculated band mass of 0.32 free-electron masses binds it by under 0.01 eV. No positive state was found to be stable in the gap (though the crossing (+1/−1) lies only 0.29 eV inside the valence band).", "Counting from the valence-band top, the study from r²SCAN+rVV10's energies, in HSE06's gap of 0.8 eV, has (0/−1) shallow, under 0.01 eV from the valence-band top by a hydrogen-like model.", "At a charge of −1, it has 6 Se at 2.91 to 2.99 Å, where Bi had 6 Se at 2.85 to 3.08 Å.", "At a charge of +1 it can rearrange, but the best such structure that was found misses being stable by 0.59 eV where it comes nearest: it has 6 Se at 2.83 to 3.00 Å, where Bi had 6 Se at 2.85 to 3.08 Å, and lies 0.4 Å off the site, and 2 Se atoms have moved 0.9 Å off their sites, and two Se have formed a bond of 2.39 Å.", "In DD-RSH-CAM some of the charge is in a band at a charge of 0, so that state is left out.", "The defect's own relaxation in DD-RSH-CAM gained 0.02 eV at +1 and 0.00 eV at −1.", "These further numbers aren't settled. A state at a charge of 0 isn't counted, since some of the charge is in a band. If it is counted, then by DD-RSH-CAM's own states, at +1, 0 and −1, (0/−1) lies 0.19 eV inside the valence band. The energy of so spread a hole depends on the cell. At its one k-point, the perfect crystal's highest filled level lies 0.35 eV below the valence-band top, and the hole gains up to 0.11 eV by exchange with itself.", "A shallow level's depth isn't the hybrid's own, since the model takes the mass and permittivity that the study in r²SCAN used."]}, "run_times": ["HSE06 single point, with a search for lower states, in our DFT code (50 atoms): 181 s on 8 vCPUs (AMD EPYC).", "HSE06 relaxation, with a search for lower states, in our DFT code, 4 runs (50 atoms): 203 to 1,289 s each on 8 vCPUs (AMD EPYC, Intel Xeon).", "HSE06 band edges of the host in our DFT code (5 atoms): 5 s on 16 vCPUs (AMD EPYC).", "HSE06 relaxation of the host's own cell in our DFT code (5 atoms): 45 s on 8 vCPUs (Intel Xeon).", "HSE06 band edges of the host in our DFT code (5 atoms): 14 s on 8 vCPUs (AMD EPYC).", "DD-RSH-CAM single point, with a search for lower states, in our DFT code (50 atoms): 342 s on 8 vCPUs (AMD EPYC).", "DD-RSH-CAM relaxation, with a search for lower states, in our DFT code, 4 runs (50 atoms): 187 to 2,589 s each on 8 vCPUs (AMD EPYC, Intel Xeon).", "DD-RSH-CAM band edges of the host in our DFT code, 2 runs (5 atoms): 8 to 17 s each on 16 vCPUs (AMD EPYC, Intel Xeon).", "DD-RSH-CAM relaxation of the host's own cell in our DFT code (5 atoms): 32 s on 8 vCPUs (AMD EPYC).", "HSE06 single point of a reference in our DFT code, 2 runs (1 to 2 atoms): 12 to 16 s each on 8 vCPUs (AMD EPYC).", "r²SCAN+rVV10 single point, with a search for lower states, in our DFT code, 2 runs (50 atoms): 61 to 154 s each on 8 vCPUs (Intel Xeon).", "r²SCAN+rVV10 single point of a reference in our DFT code, 2 runs (1 to 2 atoms): 4 to 14 s each on 8 vCPUs (AMD EPYC, Intel Xeon)."]}